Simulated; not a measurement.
{"formula": "Ca2AgGe", "space_group": "P4/mmm", "property": "plasma frequency and Fermi velocity", "method": {"name": "r²SCAN", "program": "The DFT code and BoltzTraP2 26.3.1", "known_error": "In our tests on 28 metals, its plasma frequencies missed the measured ones by 13% in the median and were mostly too high, most of all in the magnets Fe and FeSn, at 1.7 and 2.6 times the measured."}, "notes": ["BoltzTraP2 interpolated the bands from 504 irreducible k-points. The sums over the Fermi surface are at 300 K, without spin–orbit coupling. The plasma frequency is Drude's, unscreened. All electrons are taken to have one mean free path λ, which isn't calculated. Correlations that make electrons heavier are left out."], "caution": "The crystal's structure or ground state is in some doubt; see the notes after the results.", "structure": {"cell": {"a": 5.247, "c": 3.491}, "sites": [["Ca", "2e", 0, 0.5, 0.5], ["Ag", "1a", 0, 0, 0], ["Ge", "1c", 0.5, 0.5, 0]], "relaxed_in": "r²SCAN", "starting_structure": "a calculated one from the Alexandria database"}, "values": {"plasma_frequency_eV": 3.77, "rms_fermi_velocity_1e5_m_per_s": 5.68, "resistivity_times_mean_free_path_1e-16_ohm_m2": 22.8, "lowest_plasma_frequency_eV": 2.6, "highest_plasma_frequency_eV": 5.4, "resistivity_times_mean_free_path_along_best_axis_1e-16_ohm_m2": 13.7, "resistivity_times_mean_free_path_along_worst_axis_1e-16_ohm_m2": 34.3}, "ground_state": {"method": "r²SCAN", "program": "dft", "energy_above_hull_meV_per_atom": 76, "magnetic_order": "none"}, "notes_on_the_results": {"notes": ["The plasma frequency is 2.60 eV in the ab plane and 5.40 along c, with a root mean square of 3.77. On their own k-mesh, these sums have 0.41 states per eV and atom at the Fermi level.", "The resistivity times λ is 34.3 × 10⁻¹⁶ Ω m² in the ab plane and 13.7 along c, with a harmonic mean of 22.8.", "The remaining notes are on the crystal's structure and ground state.", "Another structure of this formula, one from the Materials Project in space group Fm-3m, lies 29 meV per atom below the crystal."]}, "run_times": {"this_property": ["r²SCAN single point with band energies, 5 runs (4 atoms, 448 k-points): from 11 s (bands at 90 k-points) to 17 s (bands at 320 k-points) on 4 vCPUs, summing to 69 s.", "BoltzTraP2, band interpolation and Boltzmann transport, 3 runs (4 atoms, 3 bands): from 7 s (90 irreducible k-points) to 11 s (210 irreducible k-points) on 4 vCPUs (AMD EPYC), summing to 27 s.", "Together these used 6.4 vCPU-minutes."]}}